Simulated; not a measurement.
{"formula": "BaTa2F12", "space_group": "P1", "property": "lattice thermal conductivity", "of": {"temperature_K": 600}, "method": {"name": "the phonons' Boltzmann equation with three-phonon, four-phonon and isotope scattering, and wave-like tunnelling between branches, on forces from r²SCAN", "program": "The DFT code, phono3py 4.13 and FourPhonon 1.3, with our own scripts for the force constants", "known_error": "In our tests near 300 K, some in PBEsol, crystals that were too anharmonic for this method or had imaginary modes came out at 0.3 to 4 times the measured value."}, "notes": ["The crystal is taken as perfectly ordered, and any mixing of its elements on one kind of site, as in a solid solution, would usually lower the conductivity, and greatly if their masses differ widely.", "An element's sites are numbered in the order in which the structure lists them.", "Wavevectors q are in the reciprocal axes of the conventional cell.", "The values leave out spin–orbit coupling.", "The remaining notes are on the crystal's structure and ground state.", "The gap of a halide in r²SCAN is typically 25 to 35% too narrow, by our tests.", "With spin–orbit coupling a gap in r²SCAN is usually too narrow, so it needn't be nearer the real one than the gap without."], "caution": "Some of these results are doubtful; see the notes after them.", "values": {"conductivity_W_per_m_K": null}, "structure": {"cell": {"a": 5.709, "b": 5.693, "c": 8.737, "alpha": 79, "beta": 85.67, "gamma": 62.99}, "sites": [["Ba", "1a", 0, 0, 0], ["Ta", "1a", 0.36, 0.2672, 0.2193], ["Ta", "1a", 0.3335, 0.4611, 0.6353], ["F", "1a", 0.0033, 0.7026, 0.552], ["F", "1a", 0.1276, 0.1259, 0.3004], ["F", "1a", 0.2295, 0.622, 0.2594], ["F", "1a", 0.1741, 0.2533, 0.7581], ["F", "1a", 0.4461, 1.0127, 0.0739], ["F", "1a", 0.2744, 0.6879, 0.7814], ["F", "1a", 0.3807, 0.239, 0.4725], ["F", "1a", 0.5485, 0.4077, 0.0588], ["F", "1a", 0.5295, 0.6024, 0.5055], ["F", "1a", 0.7087, 0.0223, 0.2817], ["F", "1a", 0.651, 0.1984, 0.7484], ["F", "1a", 1.0733, 0.4689, 0.0595]], "relaxed_in": "r²SCAN", "starting_structure": "a calculated one from the Open Quantum Materials Database"}, "ground_state": {"method": "r²SCAN", "program": "dft", "energy_above_hull_meV_per_atom": 25, "magnetic_order": "none"}, "notes_on_the_results": {"notes": ["The conductivity isn't settled, since at 600 K the calculated widths of its phonons are on average 47.7% of their frequencies, counting none as over 100%, and we trust this perturbation theory only up to 8%. Without four-phonon scattering, whose calculated rates are unsure once they are so high, the mean width would be 13.6%. The fitted force constants give no imaginary phonon.", "The solution itself came to 0.87 W/(m K), as a mean over directions. That and the figures below may be far off, and count as no values. In our tests, crystals that were too anharmonic mostly came out at 0.4 to 0.9 times their measured conductivities, but CuI at 4 times. The force constants were fitted to the forces in 296 randomly displaced supercells, with Born charges found by perturbation theory with r²SCAN.", "By direction, the solution came to 0.97 W/(m K) along a, 0.81 along b and 0.79 along c, and its principal values are 0.75, 0.87 and 0.98. The lowest lies 37° from c.", "The heat capacity is 2.37 MJ/(m³ K). In displacements as large as classical thermal motion's, the cubic forces are 25% of the harmonic ones. The strongest bonds set that figure, which says little of a loosely held atom. Over all the modes, most of which carry little heat, the phonons' widths are on average 47.7% of their frequencies, and would be 13.6% without four-phonon scattering. Four-phonon collisions make 69% of the scattering of those that carry the heat.", "Half of the heat is carried by phonons below 57 cm⁻¹, and nine tenths below 556, in a spectrum that reaches 718 and whose widest gap runs from 388 to 460. Half is carried by free paths of over 0.14 nm, in modes that hold 2.4% of the heat capacity. Half is carried by phonons that are faster than 1.1 km/s, and half by those that live longer than 0.14 ps. These medians follow whichever modes still carry the heat, so more scattering can raise them.", "By frequency, in steps of 100 cm⁻¹ from zero, the shares of the heat are 55, 6, 14, 4, 3, 12 and 6%. By branch, counted from the lowest at each wavevector, the first 6 carry 14, 25, 9, 1, 1 and 2%, and the other 39 together 49%.", "These are the 8 modes with the largest shares of the heat on this mesh of 567 wavevectors, each with its number of equivalent wavevectors, its frequency, speed and lifetime, and their joint share: branch 2 at q = (1/9, 0, 0), ×2, 11 cm⁻¹, 1.6 km/s, 2.5 ps, 2.8%; branch 1 at q = (1/9, 0, 0), ×2, 6 cm⁻¹, 1.1 km/s, 3.4 ps, 1.9%; branch 2 at q = (0, 1/9, 0), ×2, 13 cm⁻¹, 1.7 km/s, 1.6 ps, 1.9%; branch 2 at q = (0, 1/9, 1/7), ×2, 12 cm⁻¹, 1.4 km/s, 2.3 ps, 1.9%; branch 2 at q = (1/9, 1/9, 0), ×2, 9 cm⁻¹, 1.2 km/s, 2.6 ps, 1.7%; branch 3 at q = (1/9, 0, 0), ×2, 16 cm⁻¹, 2.4 km/s, 0.58 ps, 1.5%; branch 2 at q = (1/9, 1/9, 1/7), ×2, 14 cm⁻¹, 1.5 km/s, 1.7 ps, 1.5%; branch 2 at q = (0, 0, 1/7), ×2, 10 cm⁻¹, 1.8 km/s, 1.2 ps, 1.4%. The modes nearest Γ also stand for the longer waves that the mesh misses, so their shares, and those of the lowest frequencies, depend on the mesh. The four-phonon rates are sampled at random, so the lifetime and share of a mode that is scattered mostly that way can be far off.", "It would be 13% higher without four-phonon scattering, the same with one isotope of each element, and the same by relaxation times, which treat every collision as resisting the flow. Tunnelling between modes gives 97% of it, or 0.84 W/(m K), which is left out of the shares of the heat above. In grains of 100 nm, whose walls scatter every phonon, it is 0.87 W/(m K), or 100% as much. That includes 0.84 W/(m K) of tunnelling, which was calculated again with the walls' scattering added to the modes' widths. Of the heat in those grains, tunnelling aside, half is carried below 59 cm⁻¹ and nine tenths below 557, and the lowest three branches carry 47%. With tunnelling, the conductivity within such a grain is 0.97 W/(m K) along a, 0.81 along b and 0.79 along c. Tunnelling isn't calculated again for the mean values without four-phonon scattering and with one isotope of each element, but is held at 0.84 W/(m K).", "By the fitted force constants, the lowest optical mode at Γ is 40 cm⁻¹, with 83% of its kinetic energy on F (22% on F1 and 18% on F9) and 15% on Ta; and the lowest mode of the waves that double the cell, at q = (0, 0, 1/2), is 15 cm⁻¹, moving the atoms mostly along a, with 42% of its kinetic energy on Ta (22% on Ta1 and 21% on Ta2), 39% on F and 19% on Ba. Under 40 cm⁻¹ the fit can be off by tens of cm⁻¹, and can hide a weak instability. A mode can be low because its atoms are heavy, so these shares needn't show which atom is held most loosely.", "At 600 K its phonons are strongly damped. Heat then also shifts their frequencies, which is left out, and can change the value by a third or more.", "In its harmonic spectrum, by frozen waves, a mode at Γ or on the zone's boundary is too soft, beside the calculation's noise, to be sure of its frequency or that it's real.", "The remaining notes are on the crystal's structure and ground state.", "The crystal's relaxation moved far from the starting structure."]}, "run_times": {"this_property": ["Drawing of randomly displaced supercells: 4 s on 4 vCPUs (AMD EPYC).", "r²SCAN single point, 182 runs: from 5 s (75 atoms, 3 k-points) to 35 s (75 atoms, 6 k-points) on 16 vCPUs, summing to 46 min.", "r²SCAN single point, 118 runs: from 16 s (45 atoms, 4 k-points) to 44 s (45 atoms, 2×2×2 k-mesh) on 4 vCPUs (Intel Xeon), summing to 57 min.", "r²SCAN DFPT permittivity and Born charges with their ground state (15 atoms, 40 k-points, further k-points of its own for the field's response): 20 s on 16 vCPUs (Intel Xeon).", "phono3py and FourPhonon, phonon Boltzmann transport with three-phonon scattering and randomly sampled four-phonon processes, after a fit of force constants to given forces (15 atoms, 567 three-phonon q-points): 27 min on 32 vCPUs (Intel Xeon).", "Together these used 30 vCPU-hours."]}}